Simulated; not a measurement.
{"formula": "Ag2BeSnSe4", "space_group": "I-42m", "property": "Bader charges", "method": {"name": "r²SCAN+rVV10, with Bader's analysis of the density", "program": "our DFT code", "known_error": "In our tests on over 100 crystals, our DFT code's and VASP's mean charges of an element differed by 0.01 e in the median, and by about 0.3 e at most, in perchlorates, where our DFT code's match a calculation with all the electrons."}, "notes": ["A Bader charge is not an oxidation state: in a salt it's usually smaller, and in an alloy it also counts how the atoms share the space.", "Our own script averages the atoms' charges, and gives any maximum of the density on a bond between two like atoms of a non-metal or metalloid to those atoms.", "The values leave out spin–orbit coupling.", "The remaining notes are on the crystal's structure and ground state.", "The ground state's two gaps alone don't show whether spin–orbit coupling has inverted the bands.", "r²SCAN+rVV10 puts Cu's and Ag's filled d levels too high, so such a compound's gap is typically 0.6 to 1.1 eV too narrow, and can close."], "structure": {"cell": {"a": 5.52, "c": 12.643}, "sites": [["Ag", "4d", 0, 0.5, 0.25], ["Be", "2a", 0, 0, 0], ["Sn", "2b", 0, 0, 0.5], ["Se", "8i", 0.2254, 0.2254, 0.1116]], "relaxed_in": "r²SCAN+rVV10", "starting_structure": "a calculated one, made by putting other elements into a structure from the Materials Project or the Crystallography Open Database and relaxing it with the learned potential PET-OMat"}, "values": {"mean_charges_e": {"Ag": 0.33, "Be": 1.63, "Sn": 1.29, "Se": -0.89}, "mean_basin_volumes_Å3": {"Ag": 22.9, "Be": 2.5, "Sn": 21.3, "Se": 30.8}}, "ground_state": {"method": "r²SCAN+rVV10", "program": "our DFT code", "energy_above_hull_meV_per_atom": 54, "magnetic_order": "none"}, "run_times": {"this_property": ["Our DFT code, r²SCAN+rVV10 single point with Bader charges (8 atoms, 200 k-points): 20 s on 4 vCPUs (AMD EPYC)."]}}